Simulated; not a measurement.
{"formula": "Ca2PtIrO6", "space_group": "C2/m", "property": "magnetic ground state among collinear orders", "method": {"name": "r²SCAN", "program": "The DFT code, and the DFT code for spin–orbit coupling, in r²SCAN's locally collinear form", "known_error": "On insulators without a U in our tests, it told rightly whether a magnet has a net moment or is an antiferromagnet in 124 of 135, missed measured ordered moments by 0.4 μB on average, and gave an order to 9 of 22 that really have none. Its competing phases and elements may have used any of our builds. Put on one zero, their energies agreed within 0.13 meV per atom in nine of ten, but about one magnetic run in fifty ended in another state."}, "notes": ["The moments are spins alone, and a site's is that within a sphere whose radius is about 0.4 of its atom's shortest bond. That holds only a third to three quarters of a 4d or 5d ion's spin.", "A label such as O1 counts that element's sites, in the structure's order.", "The values with spin–orbit coupling rest on a further run, with no atom moved and the spins started along c. All the others leave it out.", "The magnetic orders were compared without spin–orbit coupling, which is strong on Ir, and can change which is lowest."], "caution": "Some of these results are doubtful; see the notes after them.", "values": {"magnetic_order": "antiferromagnetic", "kind_of_order_is_decided_in_this_method": true, "net_moment_μB_per_formula_unit": 0.0, "site_moments_μB": {"Ir": [0.44, -0.44], "O1": [0.11, -0.11], "O3": [0.04, -0.04, 0.0]}, "with_spin_orbit": {"sizes_of_spin_moments_μB": {"Ir": 0.4}}, "without_it_on_the_same_k_points": {"sizes_of_spin_moments_μB": {"Ir": 0.45}}, "list_of_orders": [{"order": "the ground state's order (spins opposed in half of the Ir–Ir pairs at 3.16 Å, 1/4 at 5.18 Å and all at 7.30 Å)", "energy_meV_per_magnetic_atom": -12.5}, {"order": "spins opposed in all of the Ir–Ir pairs at 3.16 Å, half at 5.18 Å and none at 7.30 Å", "energy_meV_per_magnetic_atom": -10.5}, {"order": "spins opposed in none of the Ir–Ir pairs at 3.16 Å, none at 5.18 Å and all at 7.30 Å", "energy_meV_per_magnetic_atom": -5.4}, {"order": "spins opposed in none of the Ir–Ir pairs at 3.16 Å, all at 5.18 Å and all at 7.30 Å", "energy_meV_per_magnetic_atom": -5.2}, {"order": "parallel spins", "energy_meV_per_magnetic_atom": 0}]}, "structure": {"cell": {"a": 9.856, "b": 3.161, "c": 7.297, "beta": 90.15}, "sites": [["Ca", "4i", 0.2482, 0, 0.2546], ["Pt", "2a", 0, 0, 0], ["Ir", "2c", 0, 0, 0.5], ["O", "4i", 0.0807, 0, 0.7463], ["O", "4i", 0.3712, 0, 0.9552], ["O", "4i", 0.3744, 0, 0.5511]], "relaxed_in": "r²SCAN", "starting_structure": "a calculated one from the Materials Project"}, "ground_state": {"method": "r²SCAN", "program": "The DFT code, and the DFT code for spin–orbit coupling, in r²SCAN's locally collinear form", "energy_above_hull_meV_per_atom": 5}, "notes_on_the_results": {"notes": ["By their coarse meshes of k-points, the list's energies can be several meV off.", "Spins are opposed in half of the Ir–Ir pairs at 3.16 Å.", "This is the lowest state found from 11 collinear starts. The list's distances and energies, per Ir, are from rougher runs with fewer k-points, on the structure relaxed from parallel spins. With the two compared states relaxed and with the full k-points, this state lies 13.3 meV per Ir below parallel spins. The list leaves out further states, from −4.6 up.", "Without a U, the gap in r²SCAN of a compound with moments on an open d shell can be several times too narrow.", "The two runs' gaps are 0.35 eV with the coupling and 0.30 eV without it. The gap with the coupling is given as it stands, so its difference from the ground state's own gap includes the change of PAW data. The spins' common axis was held where it started, and another may be lower in energy.", "With spin–orbit coupling, Ir's spin density can point many ways within each atom, and r²SCAN has no unique form for that. The run with it takes the locally collinear form, which follows the spin's direction at each point. The gap and Ir's spin can depend strongly on that choice, and on the code. The projected form, which is the DFT code's default and takes only the spin along one axis, tends to give narrower gaps, and the multicollinear form wider ones. None is known to be the most accurate.", "The integral of the spin density's size, whatever its direction, is 0.98 μB per formula unit with the coupling and 1.00 without it."]}}